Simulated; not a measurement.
{"property": "core-level binding energies and their shifts (XPS)", "surface": "α-cristobalite SiO₂(101) with 4.9 single silanols per nm²", "species": "ClF3 (chlorine trifluoride), after a reaction on the surface. It is split into ClF2HO (with OH from the slab, with no bond to the surface) and F (bonded to the surface's Si). Within the adsorbate 1 Cl–F bond opened. Within the slab 1 Si–O bond opened.", "structure_from": "r²SCAN+rVV10 in our DFT code relaxed it, after a search with a learned potential. That search was for the whole adsorbate and met this product on the way, so other products may lie lower, and the barrier to it wasn't calculated. In that functional it lies at -1.06 eV from the clean slab and the free adsorbate.", "series": ["Core levels of the products of the adsorption of fluorinating gases on α-cristobalite SiO₂(101) with 4.9 single silanols per nm², changing the gas", "Core levels of the products of the adsorption of the compounds MF3 on α-cristobalite SiO₂(101) with 4.9 single silanols per nm², changing the central atom M", "Core levels of the products of the adsorption of ClF3 on hydroxylated crystalline oxides, changing the oxide", "Core levels of the products of the adsorption of ClF3 on hydroxylated SiO₂, changing its form and face", "Core levels of the products of the adsorption of ClF3 on the metals, nitrides and oxides that meet in selective deposition, changing the surface", "Core levels of the products of the adsorption of ClF3 on α-cristobalite SiO₂(101), changing how the surface is ended"], "slab": "The slab was cut from the bulk crystal, with two sheets of tetrahedra. Its lowest layers are held at the bulk's places, and their cut bonds are capped with H. Its top was annealed with the learned potential PET-MAD-S 1.6, and r²SCAN+rVV10 then chose among several forms. Here its cell has 64 O, 32 Si, 16 H, Cl and 3 F in all, on 1.63 nm², which makes 0.61 of the added species per nm².", "definition": "A binding energy is the energy that takes one electron out of that atom's core shell, with the other electrons relaxed and the nuclei held, as in the main line of an X-ray photoelectron spectrum (XPS). It counts from the clean face's vacuum level, with the substrate's own lines held where they are on the clean face, as spectra are aligned in practice. A measured spectrum counts from the sample's Fermi level, and so lies several eV lower, so it's the distances between the lines here, the substrate's included, that compare with one. A shift is this line less the other, so that a positive one is a higher binding energy. Its initial-state part is the change in the depth of the shell's Kohn–Sham level without a hole, and its final-state part is the rest, which is negative where the hole is better screened. Satellites, multiplets and vibrations are left out.", "method": "Plane-wave PAW DFT in VASP 6.6.1, in r²SCAN, HSE06 and PBEsol, all on that one structure, with a cutoff of 450 eV, real-space projectors, Gaussian smearing of 0.05 eV, the Γ point, and the Coulomb kernel cut off across the vacuum. The PAW files are O, Si_GW, H, Cl_GW and F. Each energy is the difference of two self-consistent total energies, with and without the hole (ΔSCF). The hole is spherical and has no spin, and the rest of the core is frozen. The runs have no spin. The electron leaves the slab. Our own classical correction turns the thin slab, with a hole in every cell, into a thick solid with one hole. It treats the hole as a charge in a layered dielectric (after Komsa and Pasquarello, Phys. Rev. Lett. 110, 095505, 2013), whose permittivity is the slab's own answer to a field in r²SCAN. With a hole the bands' fillings are held, with few or no empty bands, so VASP's warnings of too few bands and of their order are expected. The energy is minimised until a step gains under 3 meV, or for at most 16 steps (twice, if those still gain over 30), in PBEsol from the ground state's orbitals, and then in each other functional from the last one's. That aims at the state which grows out of the ground state, though where the hole pulls an empty level down, electrons can drift into it. Charges are Bader's, from critic2, and count the hole's own. They're only a rough guide to a shift, since a hole makes its atom's basin swell, and the border between two atoms of one element moves easily. So a species' gain of Bader electrons overstates what the hole draws from the slab, most of all where its atom is bonded to the surface. A bond here is a distance within about 0.4 Å of the sum of two covalent radii.", "scale": "The calculation gives only differences, so each functional is made to match one measured line of each element, which no shift depends on: Cl 2p3/2 at 207.39 eV in HCl gas (as given by Beach, 1985); F 1s at 694.31 eV in HF gas (as given by Beach, 1985); Si 2p3/2 at 107.1 eV in SiH4 gas (our estimate from the 107.3 eV that Ozaki et al., 2016 give for Si 2p, which we take for the doublet's centre); O 1s at 539.9 eV in H2O gas (as given by Ozaki et al., 2016).", "known_errors": "Our lab check was on OH, water and small molecules on oxides, half of them on TiO₂. r²SCAN missed 14 measured shifts between two lines of one element in one sample by 0.30 eV on average, or 11% of their mean size (HSE06 by 0.31 eV and PBEsol by 0.29 eV), and by 1.1 at most, and had the right sign in 14 of the 14 of 0.2 eV or more. It missed 4 distances between lines of unlike elements by 0.34 eV on average, or 0.16% (HSE06 by 0.26 eV and PBEsol by 0.53 eV), and by 0.5 at most. That met our own marks. It had no case like this one, with such a species on this sort of substrate, so these values' errors may be larger. On the molecules by which we chose the PAW files, r²SCAN's shifts differed on average from those of all-electron PySCF, whose whole core relaxes, by 0.09 eV for Cl (3%; 7 molecules; 0.03 eV in the final-state part alone), 0.03 eV for F (3%; 8 molecules; 0.01 eV in the final-state part alone), 0.18 eV for Si (7%; 6 molecules; 0.11 eV in the final-state part alone) and 0.03 eV for O (2%; 8 molecules; 0.05 eV in the final-state part alone). In tests on a few insulators and semiconductors, a line moved by 0.03 eV on average and 0.16 at most with the holes twice as far apart, at the same coverage (21 holes, in PBEsol); by 0.03 eV on average and 0.10 at most with a thicker slab (9 holes, in PBEsol); by 0.01 eV on average and 0.08 at most with a finer k-mesh (15 holes, in PBEsol); by 0.03 eV on average and 0.13 at most with a cutoff of 600 eV and exact projectors (9 holes, in r²SCAN). Between our thin slabs of one compound, the distance of the substrate's own lines from each other varies by up to about 0.4 eV (0.7 in SrTiO₃). No shift of a surface species from a free molecule was checked against measurements, and such a one also has the error of the face's vacuum level. The lines are for this coverage, and include the field of the species in the other cells. In three PBEsol tests outside metals, a quarter of the coverage moved a line by 0.14 to 0.37 eV, or 14 to 27% of the species' change to the vacuum level. A line also depends on its structure: bonds 0.02 Å shorter moved one molecule's Hf 4f by 0.22 eV.", "substrate": {"about": "Its own lines are of a hole on one atom near the clean slab's middle, which is only 4 Å under its outermost atoms, moved by their initial-state shifts to the mean of that element's atoms there.", "binding_energy_eV": {"Si 2p3/2": {"r²SCAN": 108.64, "HSE06": 108.69, "PBEsol": 108.4}, "O 1s": {"r²SCAN": 537.97, "HSE06": 537.95, "PBEsol": 537.94}}, "electronic_permittivity_in_the_slab's_middle_in_r²SCAN": 2.2, "change_of_the_vacuum_level_from_the_clean_face's_in_r²SCAN_eV": 0.56}, "lines": [{"line": "Cl 2p3/2", "atom": "Cl1", "which_is": "Cl in ClF2, bonded to 2 F, and to O of the surface", "atoms_like_it_with_itself": 1, "bond_lengths_ang": {"F": [1.64, 1.77], "surface O": [1.73]}, "height_over_the_clean_face's_outermost_heavy_atom_ang": 2.3, "rerun": "So r²SCAN and HSE06 were run again from r²SCAN's own ground state, which stops sooner, with less of that transfer, and those are the values here. Where a transfer is real, the first value may be the better one. PBEsol's correction for the images takes the new dipole too. At first r²SCAN gave 210.08 eV.", "doubt": "Its energy was slow to settle, probably as electrons drifted into a level that the hole pulls down. So every functional's value may include some or all of that transfer, and a measured line may be split, or lie higher. ", "binding_energy_eV": {"r²SCAN": 210.47, "HSE06": 210.82, "PBEsol": 210.21}, "shifts": [{"from": "free ClF3's Cl bonded to 3 F", "eV": {"r²SCAN": -2.32, "HSE06": -2.3, "PBEsol": -2.36}, "initial-state_part_in_r²SCAN_eV": -1.16, "final-state_part_in_r²SCAN_eV": -1.16}], "in_r²SCAN": {"bader_charge_without_and_with_the_hole_e": [1.19, 1.21], "species'_gain_of_bader_electrons_with_the_hole": 0.48, "correction_for_the_hole's_images_already_included_eV": 2.3}}, {"line": "F 1s", "atom": "F2", "which_is": "F, bonded to Si of the surface", "atoms_like_it_with_itself": 1, "bond_lengths_ang": {"surface Si": [1.58]}, "height_over_the_clean_face's_outermost_heavy_atom_ang": -0.3, "binding_energy_eV": {"r²SCAN": 692.53, "HSE06": 692.5, "PBEsol": 692.43}, "shifts": [{"from": "free ClF3's F bonded to Cl (the mean of 3 such atoms, at 693.16 eV in r²SCAN, which lie from 692.35 to 694.77)", "eV": {"r²SCAN": -0.63, "HSE06": -0.61, "PBEsol": -0.75}, "initial-state_part_in_r²SCAN_eV": -0.78, "final-state_part_in_r²SCAN_eV": 0.15}], "in_r²SCAN": {"bader_charge_without_and_with_the_hole_e": [-0.85, -0.02], "species'_gain_of_bader_electrons_with_the_hole": 0.14, "correction_for_the_hole's_images_already_included_eV": 2.03}}, {"line": "F 1s", "atom": "F3", "which_is": "F in ClF2, bonded to Cl", "atoms_like_it_with_itself": 1, "bond_lengths_ang": {"Cl": [1.77]}, "height_over_the_clean_face's_outermost_heavy_atom_ang": 3.4, "binding_energy_eV": {"r²SCAN": 689.77, "HSE06": 689.63, "PBEsol": 689.87}, "shifts": [{"from": "free ClF3's F bonded to Cl (the mean of 3 such atoms, at 693.16 eV in r²SCAN, which lie from 692.35 to 694.77)", "eV": {"HSE06": -3.48, "PBEsol": -3.31}, "initial-state_part_in_r²SCAN_eV": -2.39, "final-state_part_in_r²SCAN_eV": -1.0}], "in_r²SCAN": {"bader_charge_without_and_with_the_hole_e": [-0.51, 0.08], "species'_gain_of_bader_electrons_with_the_hole": 0.3, "correction_for_the_hole's_images_already_included_eV": 2.37}}, {"line": "F 1s", "atom": "F4", "which_is": "F in ClF2, bonded to Cl", "atoms_like_it_with_itself": 1, "bond_lengths_ang": {"Cl": [1.64]}, "height_over_the_clean_face's_outermost_heavy_atom_ang": 3.6, "rerun": "So r²SCAN and HSE06 were run again from r²SCAN's own ground state, which stops sooner, with less of that transfer, and those are the values here. Where a transfer is real, the first value may be the better one. PBEsol's correction for the images takes the new dipole too. At first r²SCAN gave 692.02 eV.", "doubt": "Its energy was slow to settle, probably as electrons drifted into a level that the hole pulls down. So every functional's value may include some or all of that transfer, and a measured line may be split, or lie higher. ", "binding_energy_eV": {"r²SCAN": 692.4, "HSE06": 692.51, "PBEsol": 692.22}, "shifts": [{"from": "free ClF3's F bonded to Cl (the mean of 3 such atoms, at 693.16 eV in r²SCAN, which lie from 692.35 to 694.77)", "eV": {"HSE06": -0.6, "PBEsol": -0.95}, "initial-state_part_in_r²SCAN_eV": 0.18, "final-state_part_in_r²SCAN_eV": -0.94}], "in_r²SCAN": {"bader_charge_without_and_with_the_hole_e": [-0.39, 0.13], "species'_gain_of_bader_electrons_with_the_hole": 0.33, "correction_for_the_hole's_images_already_included_eV": 2.35}}, {"line": "Si 2p3/2", "atom": "Si5", "which_is": "surface Si bonded to 3 O, and to F of the species", "atoms_like_it_with_itself": 1, "bond_lengths_ang": {"O": [1.6, 1.6, 1.61], "species F": [1.58]}, "height_over_the_clean_face's_outermost_heavy_atom_ang": -1.8, "binding_energy_eV": {"r²SCAN": 109.11, "HSE06": 109.17, "PBEsol": 108.83}, "shifts": [{"from": "the substrate's own line", "eV": {"r²SCAN": 0.46, "HSE06": 0.48, "PBEsol": 0.43}, "initial-state_part_in_r²SCAN_eV": 0.27, "final-state_part_in_r²SCAN_eV": 0.19}], "in_r²SCAN": {"bader_charge_without_and_with_the_hole_e": [3.25, 3.55], "correction_for_the_hole's_images_already_included_eV": 1.94}}, {"line": "O 1s", "atom": "O6", "which_is": "surface O bonded to H, and to Cl of the species", "atoms_like_it_with_itself": 1, "bond_lengths_ang": {"H": [0.98], "species Cl": [1.73]}, "hydrogen_bonds": ["donated to O, 1.82 Å from the H", "accepted from O, 1.82 Å from the H"], "height_over_the_clean_face's_outermost_heavy_atom_ang": 1.4, "binding_energy_eV": {"r²SCAN": 538.35, "HSE06": 538.32, "PBEsol": 538.37}, "shifts": [{"from": "the substrate's own line", "eV": {"r²SCAN": 0.37, "HSE06": 0.37, "PBEsol": 0.43}, "initial-state_part_in_r²SCAN_eV": 0.8, "final-state_part_in_r²SCAN_eV": -0.43}], "in_r²SCAN": {"bader_charge_without_and_with_the_hole_e": [-0.97, -0.64], "correction_for_the_hole's_images_already_included_eV": 2.28}}], "agreement_of_the_functionals": {"shifts_whose_sign_they_agree_on": 6, "shifts_whose_sign_they_disagree_on": 0, "their_mean_span": "0.14 eV, or 11% of the shifts' mean size"}, "clean_face's_top_atoms'_binding_energies_in_r²SCAN_eV": ["O bonded to H and Si, 0.3 Å deep: 538.52", "Si bonded to 4 O, 1.4 Å deep: 108.74", "O bonded to 2 Si, 1.3 Å deep: 538.13", "Si bonded to 4 O, 1.8 Å deep: 108.64", "O bonded to 2 Si, 1.9 Å deep: 538.04", "Si bonded to 4 O, 2.3 Å deep: 108.73", "O bonded to 2 Si, 2.9 Å deep: 537.98", "Si bonded to 4 O, 2.9 Å deep: 108.63"], "structure": {"about": "In Å, with z along the outward normal. The atoms with lines are numbered, and the rest of the species and the slab's nearest atoms follow.", "cell_ang": [[12.857, 0.0, 0.0], [-2.052, 12.692, 0.0], [0.0, 0.0, 22.0]], "atoms": ["Cl1 0.00 0.00 0.00", "F2 -0.75 -0.73 -2.65", "F3 -0.79 -1.16 1.08", "F4 0.90 0.43 1.31", "Si5 -0.79 -1.30 -4.13", "O6 0.81 1.19 -0.95", "H 1.58 0.72 -1.34", "O -2.29 -1.71 -4.50", "O 0.10 -2.64 -4.17", "O -0.18 -0.17 -5.10", "H -0.30 2.37 -1.78", "O -0.97 2.93 -2.23", "O 2.86 -0.23 -2.22", "Si -3.76 -1.05 -4.61", "Si 0.00 -4.21 -4.57", "Si 0.61 1.25 -5.14", "O 1.81 1.27 -4.06", "O -3.58 0.50 -4.20", "H 2.95 -1.19 -2.11"]}, "run_times": ["the ground state of a slab in VASP, in PBEsol and then r²SCAN and then HSE06, with its answer to a field (116 atoms): 1,396 s on 16 vCPUs (AMD EPYC).", "a core hole of a slab in VASP, in PBEsol and then r²SCAN and then HSE06, 6 runs (116 atoms): 608 to 1,650 s each on 16 vCPUs (AMD EPYC).", "a core hole of a slab in VASP, in r²SCAN and then HSE06, 2 runs (116 atoms): 1,400 to 1,417 s each on 16 vCPUs (AMD EPYC)."]}